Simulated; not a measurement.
{"formula": "TiNbAuAl", "space_group": "Pmmm", "property": "Mössbauer parameters", "of": {"nucleus": "197Au"}, "method": {"name": "r²SCAN", "program": "dft", "known_error": "Those of linear gold(I) were 11 to 38% too small, and those of square-planar gold(III) up to 1.9 mm/s off, most of all where the measured one is near zero. These runs use the DFT code's usual PAW data, as the ground state did."}, "notes": ["The hyperfine field rests on the calculated magnetic order, leaves out its orbital and dipolar parts, which can be as large, and isn't given as a value. It has hardly been tested at this nucleus, and may be several times off.", "Spin–orbit coupling is left out, which can move the gradients at and beside Au. In our tests it moved some heavy elements' by next to nothing, and Bi's in Bi₂Se₃ by over half.", "The gradients are those of the magnetic state, whose order, uneven filling of the orbitals or slight distortion can give a site a gradient or an asymmetry that the structure's symmetry forbids.", "Where the asymmetry is near 1, the signs and Vzz's axis say little.", "The line was fitted to shifts from −1.47 to +2.45 mm/s, so one outside that range may be further off."], "caution": "The crystal's structure or ground state is in some doubt; see the notes after the results.", "values": {"sites": {"Au": {"isomer_shift_mm_per_s": null, "quadrupole_splitting_mm_per_s": -2.61, "Vzz_1e21_V_per_m2": -22.0, "asymmetry": 0.86, "Vzz_axis": "along c", "contact_hyperfine_field_T": null}}}, "structure": {"cell": {"a": 3.796, "b": 4.113, "c": 4.24}, "sites": [["Ti", "1a", 0, 0, 0], ["Nb", "1f", 0.5, 0.5, 0], ["Au", "1d", 0.5, 0, 0.5], ["Al", "1g", 0, 0.5, 0.5]], "relaxed_in": "r²SCAN", "starting_structure": "a calculated one from the Alexandria database"}, "ground_state": {"method": "r²SCAN", "program": "dft", "energy_above_hull_meV_per_atom": 48, "magnetic_order": "antiferromagnetic"}, "notes_on_the_results": {"notes": ["The parameters are for atoms at rest. Velocities are for the γ ray of 77.3 keV. The splitting has the sign of eQVzz, for the ground level's tabulated quadrupole moment Q of +547 mb (Stone, IAEA, INDC(NDS)-0833, 2021).", "At Au the isomer shift comes out as +4.53 mm/s.", "At Au the calculation gives a contact hyperfine field of zero.", "By Löwdin's projections in the DFT code, Au's d orbitals hold 9.48 electrons, and dxy + dx²−y² − (dxz + dyz)/2 − dz² is +0.03, with z along the axis of Vzz. These counts move charge from anions to cations, so they compare only between sites with like neighbours, and to about 0.03 electron. A positive imbalance makes Vzz more positive, but uneven p orbitals, which aren't counted, often outweigh it.", "The isomer shift is against a source in Pt, from the density at the nucleus by a straight line that is fitted to the measured shifts of 12 sites. It misses those by nearly a fifth of their range, so the shift isn't given as a value.", "The remaining notes are on the crystal's structure and ground state.", "DFT often gives a metal weak moments that the real one lacks, so this one's may not be real."]}, "run_times": {"this_property": ["r²SCAN single point with electric field gradients (8 atoms, 3,060 k-points, spin-polarised): 9.1 min on 16 vCPUs (Intel Xeon).", "r²SCAN single point with electric field gradients on a coarser k-mesh as a check (8 atoms, 1,320 k-points, spin-polarised): 80 s on 4 vCPUs (Intel Xeon).", "r²SCAN single point (8 atoms, 1,584 k-points, spin-polarised): 35 s on 16 vCPUs (AMD EPYC).", "Together these used 2.7 vCPU-hours."]}}